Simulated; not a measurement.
{"step": "Ni(CO)* → Ni* + CO*", "face": "NiSi(010)", "about": "Part of a network of reactions for the thermal atomic layer deposition of NiSi on itself. The slab was cut from the crystal at rev-vdW-DF2's lattice (a = 5.156, b = 3.364, c = 5.600 Å), and is 6.7 Å thick, with its lowest 40% of atoms held and Ni and Si outermost. In rev-vdW-DF2 its surface energy is 16% above that of the lowest face that was tried, (111), at chemical potentials midway between those of the film's equilibria with its two neighbouring solids. In rev-vdW-DF2's tests of this slab with Cl, CO and an adatom, a finer k-mesh than the energies' moved an energy of adsorption by up to 0.01 eV (0.9%), a wider cell (where the site was the same) by 0.05 eV (3.9%), and more held layers by 0.03 eV (2.3%), where the percentages are of those energies' mean size. Large adsorbates in the wide cell also shift the top atoms sideways, by up to 0.5 Å, which those tests don't cover. ", "method": "Plane-wave PAW DFT in our DFT code. rev-vdW-DF2 made the structures and vibrations, from starts that learned potentials proposed, and r²SCAN+rVV10, optB88-vdW and RPBE are single points on those structures. optB88-vdW is close kin to rev-vdW-DF2, so their agreement shows little, and RPBE has no dispersion, so it binds large fragments too weakly. A star marks what is adsorbed. Each fragment is alone in its cell on a clean face, where a film that grows is crowded and rough. Energies are electronic, with no zero-point energy unless they say so. The slab is Ni40Si40, with its lowest 32 atoms held, in a cell of 1.16 nm² by 22.5 Å, with a dipole correction. Its k-mesh is 2×2 shifted for structures and 3×3 shifted for energies, which are extrapolated from a Gaussian smearing of 0.2 eV. Each energy had a search for lower electronic states. rev-vdW-DF2's also tested for a magnet, and the other methods have spin only where it found one. Wavenumbers are with the slab held still, so by the reduced mass the stretch of a bond to one of its atoms is too low, by up to about half where that atom is much the lighter. Reactants and products are each at their lowest found, and apart, from runs that aren't among those timed here. Atoms count as bonded within 1.22 times the sum of their covalent radii plus 0.1 Å, and hollows of different stacking aren't told apart.", "search": "The learned potential PET-MAD began 18 scans and 40 guesses with the bonds half made, and refined the lowest, which it also tried at 24 other places. Another learned potential climbed from 32 copies of the lowest tops. DFT tried 3 of the lowest paths, and a lower one may exist. Moves between sites and conformers are taken to be faster than the step. One calculator jumped between all these structures, which is the likely cause of any warning on its trajectory's energy.", "known_errors": ["Against 15 barriers of small molecules on Ru, Rh, Ir and NiAl, derived from measurements (three are those of functionals that match molecular beams, one of them RPBE), the mean absolute error was 0.41 eV (46% of the mean size) in rev-vdW-DF2, 0.50 (55%) in r²SCAN+rVV10, 0.35 (39%) in optB88-vdW and 0.16 (18%) in RPBE. On average rev-vdW-DF2 put the 7 from the gas 0.56 eV (77%) too low, the 5 splittings on the surface 0.29 eV (31%) too low and the 3 recombinations 0.28 eV (22%) too high. In rev-vdW-DF2, 29 differences between them of over 0.2 eV (0.87 on average) were 58% off, and 86% had the right sign. So rev-vdW-DF2 missed our pass mark (0.2 eV and 25%, with differences under 50% off and 85% right in sign). RPBE met it. Trends between faces are barely tested. No measured case had a halogen, a precursor or a large ligand, or was on Mo or a silicide.", "In all 26 whole reactions that were checked against tabulated enthalpies (of metal halides, carbonyls and RuO₄), all four methods put the way from the gaseous precursor to the film too far uphill, by a mean 1.6 to 1.9 eV a molecule (47% to 57% of the mean size). Their spread doesn't show this error, and how it's shared among the steps is unknown.", "A random 162 steps were searched again on PET-MAD alone, about three times as hard and from another seed. In rev-vdW-DF2 its top was over 0.1 eV lower (about 14% of a typical barrier) in 24, and that much higher in 11. Only 10 of the lower ones were converged saddles that lead to the products, and those were at most 0.5 eV lower.", "As a test of the program alone, VASP made r²SCAN+rVV10 single points on the same structures for 1099 steps of smaller fragments without spin. Its barriers differed from our DFT code's by a mean 0.004 eV (0.6% of their mean size), and by at most 0.03."], "outcome": "In DFT a rough band between a minimum of the reactants and one of the products showed no saddle above both, so the top is the highest minimum on it.", "top_above_the_reactants_eV": {"rev-vdW-DF2": 0.49, "r²SCAN+rVV10": 0.54, "optB88-vdW": 0.49, "RPBE": 0.38, "range": "0.16 eV, 34% of their mean size (0.05 eV without RPBE)"}, "reaction_energy_eV": {"rev-vdW-DF2": 0.46, "r²SCAN+rVV10": 0.52, "optB88-vdW": 0.45, "RPBE": 0.49, "range": "0.07 eV, 15% of their mean size (0.07 eV without RPBE)", "signs": "agree"}, "rates": {"about": "By transition-state theory, at kT/h over the highest in free energy of the top and the two sides, with no tunnelling, diffusion or count of equivalent paths. Where two fragments meet, a constant is per site, and is to be multiplied by both coverages. The adsorbate's atoms vibrate harmonically on a rigid slab, with imaginary modes and those under 50 cm⁻¹ raised to that, which understates the entropy of what is loosely bound.", "°C": [200, 300, 400], "forward": {"rev-vdW-DF2_zero_point_change_to_the_top_eV": -0.01, "rev-vdW-DF2_prefactor_over_the_top_at_300_°C_per_s": "1.2e+13", "log10_rate_constant_per_s": {"rev-vdW-DF2": [7.9, 8.9, 9.6], "r²SCAN+rVV10": [7.4, 8.5, 9.2], "optB88-vdW": [7.9, 8.9, 9.6], "RPBE": [7.7, 8.7, 9.4], "range": [0.5, 0.4, 0.4], "range_without_RPBE": [0.5, 0.4, 0.4]}}, "backward": {"rev-vdW-DF2_zero_point_change_to_the_top_eV": 0.0, "rev-vdW-DF2_prefactor_over_the_top_at_300_°C_per_s": "1.6e+13", "log10_rate_constant_per_s": {"rev-vdW-DF2": [12.9, 13.0, 13.1], "r²SCAN+rVV10": [13.0, 13.1, 13.1], "optB88-vdW": [12.7, 12.9, 13.0], "RPBE": [13.0, 13.1, 13.1], "range": [0.3, 0.2, 0.1], "range_without_RPBE": [0.3, 0.2, 0.1]}}}, "in_rev-vdW-DF2": {"apart": {"Ni(CO)*": "Ni to 4 Ni and 3 Si", "Ni*": "Ni to 4 Ni and 3 Si", "CO*": "C to 1 Ni"}, "along_the_path": {"before": {"eV_against_the_top_on_the_structures_mesh": -0.48, "parting_Ni1–C2_Å": 1.76, "bonded": "Ni to 4 Ni and 3 Si"}, "top": {"eV_against_the_top_on_the_structures_mesh": 0.0, "parting_Ni1–C2_Å": 3.49, "bonded": "Ni to 4 Ni and 4 Si; C to 1 Ni"}, "after": {"eV_against_the_top_on_the_structures_mesh": 0.0, "parting_Ni1–C2_Å": 3.49, "bonded": "Ni to 4 Ni and 4 Si; C to 1 Ni"}}, "at_the_top": {"bonds_to_the_slab_Å": {"Ni1–Si(s)": [2.21, 2.24, 2.28, 2.47], "Ni1–Ni(s)": [2.52, 2.56, 2.67, 2.76], "C2–Ni(s)": [1.78]}, "own_bonds_Å": {"C2–O3": 1.15}, "bader_charge_e": -0.55, "bader_charges_e": {"Ni1": -0.37, "C2": 0.92, "O3": -1.1}, "work_function_eV": {"clean": 5.01, "with_it": 5.11}, "d_band_centre_of_the_bonded_atoms_when_clean_eV": -2.02, "largest_move_of_a_slab_atom_Å": 0.92, "wavenumbers_cm-1": "30 53 170 191 227 336 381 390 2010", "structure_Å": "Ni1 0.00 0.00 0.37; C2 -2.57 -1.51 2.18; O3 -2.79 -1.77 3.28; Si(s) -1.16 0.14 -1.53; Ni(s) 1.26 1.30 -1.60; Ni(s) 0.71 -1.23 -1.76; Si(s) 2.16 -0.30 0.03; Si(s) -0.18 2.25 0.01; Si(s) -0.30 -2.42 -0.04; Ni(s) -2.35 1.36 -0.10; Ni(s) -2.26 -1.13 0.48"}}, "notes": ["Another path has a saddle in rev-vdW-DF2, at +0.19 eV from this top.", "In RPBE the top lies below the reactants or the products, so the barrier is only the rise to the higher of those."], "notes_on_the_results": {"doubts": ["The top moves an atom of the slab by 0.92 Å, so it doesn't simply lie on the face as that was cut."]}, "run_times": ["a search for a fragment's poses with the learned potential PET-MAD (83 atoms): 589 s on 16 vCPUs (AMD EPYC).", "a search for a step's saddles with the learned potential PET-MAD (83 atoms): 1,455 s on 16 vCPUs (Intel Xeon).", "rev-vdW-DF2 search for a saddle and its ends in our DFT code, with the learned potential PET-MAD choosing the steps, 2 runs (83 atoms): 584 to 1,524 s each on 16 vCPUs (AMD EPYC, Intel Xeon).", "rev-vdW-DF2 relaxation of a slab in our DFT code (80 atoms): 40 s on 16 vCPUs (Intel Xeon).", "rev-vdW-DF2 single point on a slab in our DFT code, with a search for lower electronic states, 3 runs (80 to 83 atoms): 25 to 288 s each on 16 vCPUs (AMD EPYC, Intel Xeon).", "r²SCAN+rVV10 single point on a slab in our DFT code, with a search for lower electronic states, 2 runs (80 to 83 atoms): 132 to 243 s each on 16 vCPUs (AMD EPYC, Intel Xeon).", "optB88-vdW single point on a slab in our DFT code, with a search for lower electronic states, 2 runs (80 to 83 atoms): 48 to 59 s each on 16 vCPUs (AMD EPYC, Intel Xeon).", "RPBE single point on a slab in our DFT code, with a search for lower electronic states, 2 runs (80 to 83 atoms): 28 to 46 s each on 16 vCPUs (AMD EPYC).", "searches for saddles and their ends with a learned potential, and not DFT (83 atoms): 48 s on one shared H100.", "rev-vdW-DF2 force constants of an adsorbate by finite differences in our DFT code (83 atoms): 251 s on 16 vCPUs (AMD EPYC)."]}